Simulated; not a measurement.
{"property": "adsorption energy", "adsorbate": "Ru(EtCp)(dmpd)", "adsorbate_name": "(2,4-dimethylpentadienyl)(ethylcyclopentadienyl)ruthenium", "adsorbate_formula": "C14H20Ru", "surface": "Mo(110), with half a layer of O in threefold hollows (2×1)", "series": ["Adsorption of compounds of Ru on Mo(110), with half a layer of O in threefold hollows (2×1), changing the ligands", "Adsorption of Ru(EtCp)(dmpd) on metals with adsorbed O, changing the metal, with its usual cover of O", "Adsorption of Ru(EtCp)(dmpd) on the metals, nitrides and oxides that meet in selective deposition, changing the surface"], "definition": "The energy of the slab with one adsorbate, less those of the relaxed clean slab and the free adsorbate, so that a negative one means binding. It has no zero-point, thermal or spin–orbit term.", "method": "Plane-wave PAW DFT, with a dipole correction and Gaussian smearing of 0.2 eV, extrapolated to none. r²SCAN+rVV10 relaxed the slabs at a cutoff of 570 eV with a Γ-centred 3×3 mesh. rev-vdW-DF2 and vdW-DF2 each relaxed the lowest structure and its references again, with no search of its own (so a looser form may be lower in it) and with the slab scaled to its own lattice, at 510 eV (570 for vdW-DF2). The free adsorbate is in a box, at Γ with 0.01 eV of smearing, relaxed from a conformer that the learned potential OrbMol chose. The DFT code's cutoffs are the middle of a smooth edge, and its single points have its search for lower electronic states. The slab's runs have no spin, and that with the adsorbate was tested for a magnetic state.", "slab": "The slab was cut from the bulk crystal, with 4 atomic layers. The lowest 2 are held at the bulk's places. Its cell has 64 Mo and 8 O, and one adsorbate on one side, which is 0.89 per nm².", "search": "The learned potential PET-MAD with D3 and another learned potential proposed poses from 240 starts and 48 further moves. DFT took a few steps in 14 trials, and went on to relax 3. The search was for the whole molecule, and didn't look for its reactions, whose products may lie much lower. A further search with PET-MAD, from 80 more starts, let the molecule's ligands slip on its metal, and DFT's trials include its best whole poses. Starts were put in contact, so a barrier may lie between the gas and a structure here.", "known_errors": "This sort of face wasn't checked against measurements. On others r²SCAN+rVV10 mostly bound small adsorbates too strongly, with mean errors of 23% for atoms, radicals and CO on bare metals, 31% for other molecules there and 41% on bare conducting compounds. Against the RPA on its own structures, on Cu, Ru, Mo and TiN, r²SCAN+rVV10 bound molecules more strongly by 0.42 eV on average (44%, in 38 cases), and atoms and radicals by 0.45 eV (12%, in 17). rev-vdW-DF2 did so by 21% and 13%. In 70 random cases, two searches that were at least as thorough as this one differed by over 0.05 eV in five (by up to 1.2 eV, or about 50%), and in a sixth only one of them found a minimum with the molecule whole. So a lower structure is missed in a few per cent or more. In 25 cases, 1.3 to 2 times the area moved the energy by 0.02 eV on average (1%), and 0.19 at most. On ten metallic faces two more held layers moved CO's and O's energies by 0.06 eV on average (2%), and by 0.13 at most.", "notes": ["The pattern of O is borrowed from W(110).", "Relaxed again without the slab, the molecule ended 0.01 eV below its first form in r²SCAN+rVV10, and the energies count from that lower one, which needn't be the lower in the other functionals."], "adsorption_energy_eV": {"r²SCAN+rVV10": -1.28, "rev-vdW-DF2": -1.08, "vdW-DF2": -0.98}, "agreement": "The 3 functionals agree on the sign. They span 0.30 eV, or 23% of r²SCAN+rVV10's value.", "log10_of_the_desorption_rate_per_s": {"about": "Only an estimate, which takes the binding energy for the barrier. Its prefactor of 1e16 per second is assumed, and could be off by two or three powers of ten. Each 0.1 eV of error in the energy is about another, and r²SCAN+rVV10 mostly binds too strongly, so the true rate is probably higher, and may lie outside the range. A reaction may come first.", "150 °C": {"r²SCAN+rVV10": 1, "range_over_the_functionals": [1, 4]}, "300 °C": {"r²SCAN+rVV10": 5, "range_over_the_functionals": [5, 7]}}, "in_r²SCAN+rVV10": {"geometry": {"about": "A bond here is a distance within 0.4 Å of the sum of two covalent radii, or 0.3 Å with H, and a partial one within about 0.7 Å.", "binding": "Its H is near enough to the surface's Mo for a long or partial bond.", "bonds_to_the_surface": {"adsorbate H (which had bonds to 1 C) to surface Mo (which had 1 O among its neighbours)": {"ang": [2.28], "bond_index_ICOBI": [0.04]}}, "height_of_its_lowest_C_over_the_outermost_O_ang": 1.88, "its_most_changed_bonds_free_and_adsorbed_ang": {"Ru–C": [[2.186, 2.225], [2.218, 2.181], [2.151, 2.185], [2.166, 2.139]], "C–H": [[1.081, 1.096], [1.081, 1.092], [1.091, 1.093], [1.091, 1.093]]}, "largest_move_in_the_slab_but_for_H_ang": {"O": 0.06}, "shortest_distance_to_its_periodic_images_ang": 2.75}, "parts_of_the_energy_eV": {"straining_the_slab": 0.04, "straining_the_adsorbate": 0.13, "between_its_periodic_images_without_the_slab": -0.04, "joining_the_two_in_those_shapes": -1.41}, "rVV10's_term_within_the_whole_eV": -0.9, "bader_charges_e": {"net_on_the_adsorbate's_atoms": 0.15, "at_its_closest_bonds_before_and_after": {"adsorbate H (which had bonds to 1 C)": [0.01, -0.04], "surface Mo (which had 1 O among its neighbours)": [0.37, 0.39]}}, "dipole_of_the_free_adsorbate_debye": 0.96, "work_function_clean_and_covered_eV": [5.17, 3.89], "d_band_centre_of_the_clean_site_from_the_fermi_level_eV": {"Mo": -0.37}, "other_relaxed_structures": [{"binding": "Its H is near enough to the surface's Mo for a long or partial bond.", "closest_bonds": ["adsorbate H (which had bonds to 1 C) to surface Mo (which had 1 O among its neighbours), 2.27 Å"], "energy_from_the_same_zero_eV": -1.22}], "structure": {"about": "In Å, from the slab's nearest atom, with z along the outward normal.", "cell_ang": [[10.891, 0.0, 0.0], [-3.63, 10.268, 0.0], [0.0, 0.0, 32.0]], "adsorbate": ["Ru -0.88 0.97 4.74", "C 0.44 2.39 5.80", "C 1.19 1.22 5.47", "C 2.44 1.15 4.64", "C 2.71 2.41 3.83", "C 0.56 0.12 6.15", "C -0.56 0.62 6.89", "C -0.63 2.03 6.68", "H 0.64 3.38 5.42", "H 3.28 0.96 5.31", "H 2.37 0.29 3.97", "H 2.92 3.27 4.47", "H 1.86 2.65 3.20", "H 3.58 2.26 3.19", "H 0.89 -0.90 6.11", "H -1.21 0.04 7.52", "H -1.36 2.70 7.09", "C -0.56 -0.29 3.03", "C -1.75 -0.72 3.69", "C -1.87 -2.13 4.19", "C -2.80 0.20 3.98", "C -2.76 1.62 3.84", "C -3.87 2.42 4.47", "C -1.66 2.29 3.24", "H 0.28 -0.97 3.01", "H -0.61 0.38 2.17", "H -0.88 -2.54 4.41", "H -2.32 -2.76 3.42", "H -2.48 -2.19 5.09", "H -3.62 -0.19 4.56", "H -4.34 1.89 5.30", "H -4.63 2.62 3.71", "H -3.50 3.38 4.83", "H -1.25 1.97 2.28", "H -1.61 3.37 3.37"], "nearest_atoms_of_the_slab": ["Mo 0.00 0.00 0.00", "O 1.48 0.87 1.15", "Mo -0.91 2.59 -0.03", "O 0.54 3.43 1.15", "O -3.13 -1.73 1.14", "O -4.93 3.42 1.16", "O -2.21 -4.28 1.16", "O 2.32 -1.72 1.17", "Mo -2.61 -0.10 0.02", "O -4.03 0.85 1.14", "Mo 1.96 2.48 0.02", "Mo -3.50 2.48 0.04", "Mo 4.55 2.59 -0.04", "Mo -1.69 -2.66 0.03", "Mo 0.91 -2.55 -0.03", "O -0.40 5.98 1.16", "Mo -1.81 5.16 -0.03"]}}, "as_the_other_functionals_relaxed_it": {"rev-vdW-DF2": {"lattice_longer_by_percent": 0.1, "distance_from_its_H_to_Mo_ang": 2.35}, "vdW-DF2": {"lattice_longer_by_percent": 2.7, "binding": "No atom of it is within bonding distance of the surface, and it has no ordinary hydrogen bond.", "distance_from_its_H_to_Mo_ang": 2.62}}, "orbital_levels_from_the_vacuum_eV": {"about": "An empty level within 1.2 eV of the vacuum is left out.", "r²SCAN+rVV10": {"free_adsorbate": {"highest_filled": -4.63}}}, "runs_below": "They are those on the slab with its adsorbate, and any that ran out of memory. The references' had like inputs, and are left out with their warnings. The first steps were stopped after six on purpose, which the DFT code can call a failure.", "run_times": ["run in the DFT code that needed more memory, 11 runs: 68 to 611 s each on 8 vCPUs (AMD EPYC, Intel Xeon).", "relaxations with a learned potential, and not DFT (107 atoms): 33 s on one shared H100.", "search for poses with the learned potential PET-MAD-S 1.6.0 and D3, 2 runs (107 atoms): 1,270 to 1,759 s each on 16 vCPUs (AMD EPYC).", "r²SCAN+rVV10 first steps from several poses in the DFT code, 4 runs (107 atoms): 870 to 1,906 s each on 16 vCPUs (AMD EPYC, Intel Xeon).", "r²SCAN+rVV10 relaxation, 3 runs (107 atoms): 1,218 to 2,099 s each on 16 vCPUs (AMD EPYC, Intel Xeon).", "r²SCAN+rVV10 single point (107 atoms): 815 s on 32 vCPUs (AMD EPYC).", "r²SCAN+rVV10 single point (107 atoms): 309 s on 16 vCPUs (AMD EPYC).", "rev-vdW-DF2 relaxation (107 atoms): 715 s on 8 vCPUs (AMD EPYC).", "rev-vdW-DF2 single point (107 atoms): 94 s on 16 vCPUs (AMD EPYC).", "vdW-DF2 relaxation (107 atoms): 875 s on 16 vCPUs (AMD EPYC).", "vdW-DF2 single point (107 atoms): 131 s on 16 vCPUs (AMD EPYC)."]}